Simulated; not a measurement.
{"formula": "Pd4Cu3Au", "space_group": "Pmma", "property": "electric field gradients and quadrupole couplings", "method": {"name": "r²SCAN", "program": "dft", "known_error": "These runs use's own PAW data, which differ from the ground state's."}, "notes": ["The gradients are for atoms at rest. Vzz is the tensor's principal value of largest size. A coupling is the size of eQVzz/h, for the isotope's tabulated quadrupole moment Q (Stone, IAEA, INDC(NDS)-0833, 2021). A site's number counts its element's sites in the structure's order.", "Spin–orbit coupling is left out, which can move the gradients at and beside Au. In our tests it moved some heavy elements' by next to nothing, and Bi's in Bi₂Se₃ by over half."], "caution": "Some of these results are doubtful; see the notes after them.", "structure": {"cell": {"a": 8.825, "b": 5.609, "c": 4.56}, "sites": [["Pd", "4g", 0, 0.2405, 0], ["Pd", "4k", 0.25, 0.2421, 0.3682], ["Cu", "2c", 0, 0, 0.5], ["Cu", "2e", 0.25, 0, 0.8627], ["Cu", "2f", 0.25, 0.5, 0.869], ["Au", "2d", 0, 0.5, 0.5]], "relaxed_in": "r²SCAN", "starting_structure": "a calculated one from the Alexandria database"}, "values": {"sites": {"Pd1": {"Vzz_1e21_V_per_m2": null}, "Pd2": {"Vzz_1e21_V_per_m2": null}, "Cu1": {"Vzz_1e21_V_per_m2": -0.89, "asymmetry": 0.18, "isotope": "63Cu", "quadrupole_coupling_size_MHz": 4.74, "highest_NQR_line_MHz": 2.38}, "Cu2": {"Vzz_1e21_V_per_m2": 0.72, "asymmetry": 0.47, "isotope": "63Cu", "quadrupole_coupling_size_MHz": 3.81, "highest_NQR_line_MHz": 1.97}, "Cu3": {"Vzz_1e21_V_per_m2": 0.29, "asymmetry": 0.29, "isotope": "63Cu", "quadrupole_coupling_size_MHz": 1.56, "highest_NQR_line_MHz": 0.791}, "Au": {"Vzz_1e21_V_per_m2": -2.05, "asymmetry": 0.75, "Vzz_axis": "at 44° to its shortest bond (to Pd)", "isotope": "197Au", "quadrupole_coupling_size_MHz": 27.0, "highest_NQR_line_MHz": 14.7}}}, "ground_state": {"method": "r²SCAN", "program": "dft", "energy_above_hull_meV_per_atom": 36, "magnetic_order": "none"}, "notes_on_the_results": {"notes": ["In 10²¹ V/m², Vzz comes out as +0.84 (asymmetry 0.08) at Pd1 and −0.48 (asymmetry 0.50) at Pd2. That isn't given as a value, since it changes much with the k-points.", "At Au, a coarser mesh of k-points changes the gradient by 16%.", "By Löwdin's projections in the DFT code, Au's d orbitals hold 9.71 electrons, and dxy + dx²−y² − (dxz + dyz)/2 − dz² is 0.00, with z along the axis of Vzz. These counts move charge from anions to cations, so they compare only between sites with like neighbours, and to about 0.03 electron. A positive imbalance makes Vzz more positive, but uneven p orbitals, which aren't counted, often outweigh it.", "The gradient at Au is less sure than the known error says. Those of linear gold(I) were 11 to 38% too small, and those of square-planar gold(III) up to 1.9 mm/s off, most of all where the measured one is near zero.", "At Cu1, Cu2 and Cu3, a coarser mesh of k-points may change the gradient by up to a quarter, or by 0.04 × 10²¹ V/m² where it is small."]}, "run_times": {"this_property": ["r²SCAN single point with electric field gradients (16 atoms, 800 k-points): 5.0 min on 4 vCPUs (Intel Xeon).", "r²SCAN single point with electric field gradients on a coarser k-mesh as a check (16 atoms, 384 k-points): 32 s on 4 vCPUs (AMD EPYC).", "r²SCAN single point (16 atoms, 384 k-points): 52 s on 16 vCPUs (Intel Xeon).", "Together these used 36 vCPU-minutes."]}}